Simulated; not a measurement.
{"formula": "Pb2HgO2Cl2", "space_group": "C2/m", "property": "effective masses", "method": {"name": "r²SCAN+rVV10 without spin–orbit coupling or phonons, as the bare bands' conductivity masses, averaged over each edge's carriers at 300 K", "program": "The DFT code and BoltzTraP2 26.3.1", "known_error": "Without spin–orbit coupling, masses in compounds of Tl, Pb, Bi, Po or At can be far off, and in our tests on two lead chalcogenides were about four times the measured ones or more."}, "notes": ["The layers lie in the ab plane.", "A carrier's mass is the harmonic mean over directions.", "The distance to the next band is the least at one k-point, among the states within 0.1 eV of the edge.", "Spin–orbit coupling on its heavy atoms can change the masses markedly.", "Coordinates of k are in the reciprocal axes of the conventional cell.", "The remaining notes are on the crystal's structure and ground state.", "The gap in r²SCAN+rVV10 is typically 20 to 30% too narrow, by our tests.", "With spin–orbit coupling a gap in r²SCAN+rVV10 is usually too narrow, so it needn't be nearer the real one than the gap without."], "values": {"electron_mass_mₑ": 0.53, "electron_masses_by_direction_mₑ": {"along b": 0.4, "at 3° from [10−1]": 0.46, "at 23° from [101]": 1.0}, "electron_mass_within_layers_mₑ": 0.45, "electron_density_of_states_mass_mₑ": 0.61, "effective_density_of_conduction_states_at_300_K_per_cm3": 1.2e+19, "conduction_bottom_at": "zone-boundary point k = (1, 0, −0.5)", "distance_to_the_next_conduction_band_eV": 0.7, "hole_mass_mₑ": 1.1, "hole_masses_by_direction_mₑ": {"at 15° from c": 0.91, "along b": 1.0, "at 15° from the normal to the bc plane": 1.3}, "hole_mass_within_layers_mₑ": 1.1, "hole_density_of_states_mass_mₑ": 1.0, "effective_density_of_valence_states_at_300_K_per_cm3": 2.6e+19, "valence_top_at": "zone-boundary point k = (1, 0, 0)", "distance_to_the_next_valence_band_eV": 0.79}, "structure": {"cell": {"a": 11.723, "b": 3.907, "c": 7.841, "beta": 123.06}, "sites": [["Pb", "4i", 0.18, 0, 0.753], ["Hg", "2a", 0, 0, 0], ["O", "4i", 0.1933, 0, 0.0653], ["Cl", "4i", 0.4314, 0, 0.662]], "relaxed_in": "r²SCAN+rVV10", "starting_structure": "a calculated one from the Materials Project"}, "ground_state": {"method": "r²SCAN+rVV10", "program": "dft", "energy_above_hull_meV_per_atom": 0, "magnetic_order": "none"}, "run_times": {"this_property": ["r²SCAN+rVV10 single point with band energies (7 atoms, 60 k-points, bands at 119 k-points): 12 s on 4 vCPUs (AMD EPYC).", "r²SCAN+rVV10 single point with band energies, 4 runs (7 atoms, 60 k-points): from 7 s (bands at 259 k-points) to 10 s (bands at 291 k-points) on 16 vCPUs (AMD EPYC), summing to 33 s.", "BoltzTraP2, band interpolation and Boltzmann transport (7 atoms, 2 bands, 629 irreducible k-points): 7 s on 4 vCPUs (AMD EPYC).", "Together these used 10 vCPU-minutes."]}}